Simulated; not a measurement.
{"formula": "Fe3B", "space_group": "Cmcm", "property": "magnetic ground state among collinear orders", "method": {"name": "r²SCAN", "program": "dft", "known_error": "On metals of V to Ni other than oxides and halides in our tests, it told rightly whether a magnet has a net moment or is an antiferromagnet in 82 of 96, made strong magnets' net moments 14% too large on average, and gave moments to 13 of 22 that have no magnetic order. Its competing phases and elements may have used any of our builds. Put on one zero, their energies agreed within 0.13 meV per atom in nine of ten, but about one magnetic run in fifty ended in another state."}, "notes": ["The moments are spins alone, and a site's is that within a sphere whose radius is about 0.4 of its atom's shortest bond.", "A label such as Fe1 counts that element's sites, in the structure's order.", "Moments that are too large can reverse the polarisation's sign, as they do in iron.", "r²SCAN puts the magnetic metals Cr, Fe and Co too low in energy beside many of their compounds, so one that has been made can seem unstable, most of all where that element is among its competing phases.", "In our tests r²SCAN made most magnetic metals' net moments too large, a few by over half. A weak moment can be several times too large, and even a large one may not be real."], "caution": "Some of these results are doubtful; see the notes after them.", "values": {"magnetic_order": "ferromagnetic", "kind_of_order_is_decided_in_this_method": true, "net_moment_μB_per_formula_unit": 7.25, "magnetisation_T": 2.13, "site_moments_μB": {"Fe1": 2.73, "Fe2": 2.41, "B": -0.21}, "spin_polarisation_at_fermi_level_percent": -15, "list_of_orders": [{"order": "parallel spins", "energy_meV_per_magnetic_atom": 0}, {"order": "spins opposed in none of the Fe2–Fe2 pairs at 2.38 Å, all at 2.48 Å and all of the Fe1–Fe2 pairs at 2.53 Å", "energy_meV_per_magnetic_atom": 176}, {"order": "spins opposed in all of the Fe2–Fe2 pairs at 2.38 Å, none at 2.48 Å and none of the Fe1–Fe2 pairs at 2.53 Å", "energy_meV_per_magnetic_atom": 208}]}, "measured": ["Measured on Fe3B (phase not stated): saturation magnetisation 1.608 T.", "Measured on Fe3B (tetragonal, I-4): saturation magnetisation 1.62 T (298 K)."], "structure": {"cell": {"a": 2.93, "b": 8.169, "c": 6.637}, "sites": [["Fe", "4c", 0, 0.0528, 0.25], ["Fe", "8f", 0, 0.3553, 0.0571], ["B", "4c", 0, 0.7584, 0.25]], "relaxed_in": "r²SCAN", "starting_structure": "a calculated one from the Alexandria database"}, "ground_state": {"method": "r²SCAN", "program": "dft", "energy_above_hull_meV_per_atom": 15}, "notes_on_the_results": {"notes": ["By their coarse meshes of k-points, the list's energies can be several meV off.", "The polarisation is averaged over about 0.1 eV, and is negative since it favours the minority spin.", "This is the lowest state found from 14 collinear starts. The list's distances and energies, per Fe, are from rougher runs with fewer k-points, on the structure relaxed from parallel spins. With the two compared states relaxed and with the full k-points, the best other state lies 131 meV per Fe higher. The list leaves out further states, from +232 up.", "The best other state, which lay at +176 meV per Fe in the rougher runs, has relaxed into a structure that differs from the ground state's by a strain of up to 3.1% and shifts of up to 0.11 Å. A start with parallel spins that is relaxed from there reaches no clearly lower form."]}}